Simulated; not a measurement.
{"film": "Rh", "face": "Rh(111)", "precursor": "Rh(C2H4)2(acac)", "co_reactants": ["O3"], "abbreviations": {"Hacac": "acetylacetone (enol), C5H8O2", "acac": "acetylacetonate, C5H7O2"}, "about": "A calculated cycle of thermal atomic layer deposition (ALD), in growth on one face of the film itself, so it says nothing of nucleation on another material. Its values are calculated, and use a measurement only where they say so. The precursor and the process may never have been tried, and volatility wasn't calculated. * marks an adsorbed species, (g) a gas and (s) a solid. Formulas show which atoms are joined, and no multiple bonds.", "caveat": "In rev-vdW-DF2's tests of this slab with Cl, CO and an adatom, a finer k-mesh than the energies' moved an energy of adsorption by up to 0.01 eV (0.6%), a wider cell (where the site was the same) by 0.04 eV (2.1%), and more held layers by 0.06 eV (3.0%), where the percentages are of those energies' mean size. The clean slab has no moment in rev-vdW-DF2, but r²SCAN+rVV10 has a magnetic state that is 3 meV an atom lower, which isn't used.", "series": ["Thermal ALD on Rh(111) with O3, in which the metal's precursor changes", "Thermal ALD on Rh(111) from Rh(C2H4)2(acac), in which the co-reactant changes", "Thermal ALD from Rh(C2H4)2(acac) and O3, in which the film or its face changes"], "conditions": "Rh(C2H4)2(acac) at 10 Pa for 2 s, then O3 at 100 Pa for 10 s, each followed by 5 s in vacuum.", "method": {"slab": "The slab was cut from the crystal at rev-vdW-DF2's lattice (a = 3.811 Å), and is 6.6 Å thick, with its lowest 50% of atoms held.", "dft": "Plane-wave PAW DFT in our DFT code. Each adsorbed fragment and each step was calculated alone on a slab about 11 to 14 Å wide. Learned potentials proposed poses and paths, and rev-vdW-DF2 gave the structures and the adsorbates' harmonic vibrations. r²SCAN+rVV10, optB88-vdW and RPBE are single points on those. optB88-vdW is close kin to rev-vdW-DF2, so their agreement shows little. RPBE has no dispersion, and can leave a molecule unbound on those structures, which acts as a false barrier to its landing, so its kinetics means little for bulky precursors.", "network": "The steps were listed by rule: the loss of each ligand, the scissions of small fragments, chosen transfers of H and of ligands, and the ways to volatile products. A step outside that list may be faster. A metal complex or silane that any of our cycles doses is taken only in the pose in which it lands, even where a step makes it on the face. Some have a form that is lower by 0.2 to about 2 eV, so such a step can be far too slow. A larger ligand breaks down only by the one or two routes that a rough search with the learned potential PET-MAD found easiest, and takes H in one order. That choice matters: for one Ru precursor, adding other cycles' carbon fragments cut the growth 7 to 600 times, and the precursor's own deposition thousands of times.", "rates": "Harmonic transition-state theory, on the adsorbates' own modes less a saddle's lowest, with those under 50 cm⁻¹ raised to that, and ideal gases with their full entropy. There's no tunnelling, and equivalent paths count once. Diffusion and a molecule's landing in its adsorbed state are assumed to have no barrier. An atom joins or leaves a solid, with no barrier, as a bare adatom. On a flat face a lone one usually lies well above the solid, so the last ligand may leave more easily at a real step or island. A metal atom can also do so with one of the face's O, as at a kink, and in a further run with one halogen. Either can give etching, which may or may not be real. Where DFT's layers of a compound film's own elements, or of Al or Zn, gather into islands, atoms also pass straight between those and the solids, which can speed etching as well as growth, though a step's values are a lone adatom's. Other atoms first have to leave theirs.", "simulation": "Our own mean-field rate equations, with 15 sites a nm² and nothing fitted to measurements, ran from the clean face for up to 100 cycles. Residues can go on building up for thousands, so even a growth that isn't marked as still changing may later fall, or stop. By-products never return, one with a metal, Si or B but no C or H leaves no faster than its vapour pressure in that functional allows (where it isn't also a reactant, and the calculated solids and 100 Pa of O2 can make it up; RPBE's is often many powers of ten above the others', and can give false etching), and the face keeps its structure. In a cycle, residues stay on top and block the face, and a solid that their chemical potentials favour is only noted. The precursor was also run by itself, on the steps that all its cycles on this face share, and once more with its metal's carbides, nitrides, oxides and phosphides free to grow and one atomic layer of the film within reach. Any carbon of its own can also become graphite, with no barrier, in a third such run, and in no other. In those three its own O, and its N except on a nitride, are crowded as its other fragments are. No other solid has a surface of its own, so the model can miss the growth of an oxide that ends a real window. The cycles ended sooner only where they repeated exactly, or were very slow to integrate. Any others are marked as still changing if their deposit varied by over 5% plus 0.005 atoms a nm² in the last 30, unless they swing. A swing's mean can depend on the time steps. Bare foreign adatoms that are under 1e-20 a site name no solid, unless the face also holds islands of them, or bare carbon chains.", "crowding": "A fragment's binding weakens as in DFT's layers of it, or of one with the same two or more atoms other than H, and steeply beyond the densest, which a small cell can make too sharp for a large ligand. Any other, and NH3, is raised by the layer's spreading pressure times its van der Waals footprint, and if it's volatile by at most its binding. Any attraction in DFT's layers is left out, unless single atoms gather into islands. A gas with a calculated vapour pressure counts as volatile above 1e-4 Pa, a sharp switch that can itself start or stop the growth. Only this cycle's own layers lend their curves, so another cycle on this face may crowd the same fragment differently. A molecule that may lie on top of the layer takes almost no room, so one that evaporates slowly can pile up past a layer. A metal complex's saddle is raised as its reactants are, and any other by the mean of its two sides. There are no hydrogen bonds between unlike species, so NH3 and H2O are hindered too much. In 5678 of our rev-vdW-DF2 calculations of a fragment or a saddle in a layer of another, made after this rule was chosen, the mean rise was 0.52 eV, and 0.80 eV by this rule, whose mean error was 0.50 eV (77% of the rises' mean size). 40% of those layers were of O, CO, Cl or F, and 75% on pure metals. A full layer can jam, since a step's products need their whole size in it, which can give a false lack of growth. Growth can be very sensitive to those sizes: making one residue 7% smaller cut one cycle's a hundredfold, and giving fragments that differ only in H their own sizes, in place of one, moved some onsets by over 200 K, in several functionals alike. The model also assumes that H crowds only H, that bare metal atoms crowd only each other, that a co-reactant's own O, N, halogen, Si, B, Al or Zn species crowd only each other (but for O beside a halide or oxide precursor), and that all the rest crowd each other. In DFT's layers those groups do crowd each other. The assumption stands in for a real layer's defects and for reactions on top of it, so the groups' amounts can add up to more than a real face holds. One further run has a single group. Where a layer was calculated in two cells, and its lone fragment binds more strongly in the wider one than in the narrower, that gain is left out, as is any smaller repulsion."}, "checks_against_measurements": ["This model missed our pass mark against published processes (70% of each outcome right, and temperatures within 50 K, better than guessing their median and 75% in order). So did an earlier version, whose cases guided its changes. It ran at its own doses, on flat faces, and is fitted to no case, but wasn't built blind to any. Growth counted, self-limited or not, at any temperature that the paper tried, unless one foreign solid stayed favoured. The figures are rev-vdW-DF2's. Its new cases are too few for a pass. Of 6 processes that grew the metal, it grew it in 3, but all of those are just old cases with one more dose. In 6 that grew an oxide or a nitride, it grew no metal, but nothing else either. For 7 precursors, its temperatures of decomposition were a mean 219 K from the published ones (42% of the absolute temperature; +162 K with its sign), or 120 K (23%; +40 K) if their carbon can become graphite, against 85 K for guessing their median. Many of the published ones are only upper bounds, and one is disputed. On the old cases, which are no test of the changes, it grew the metal in 19 of the 24 that did (RPBE in 4, and rev-vdW-DF2 in 2 if every adsorbate crowds every other), and wrongly in 3 of the 11 that didn't. It was off by 78 K (16%; +58 K) in 18 lowest reported temperatures of growth, against 47 K for guessing, and by 267 K (50%; +255 K) in 8 of decomposition, or 126 K (24%; +37 K) with graphite, against 86 K. Temperatures outside 50 to 650 °C count as those ends, and without graphite 9 of the 15 precursors didn't decompose below 650 °C. Most of the processes that grew the metal burn the ligands of Ru, Rh or Ir, and none confirms the model's growth from a chloride, or of a silicide or an aluminide.", "Against the tabulated enthalpies of 26 whole reactions of 12 precursors (halides, carbonyls and RuO₄), for each molecule of precursor, the mean absolute error was 1.57 eV (47% of the mean size) in rev-vdW-DF2, 1.59 (47%) in r²SCAN+rVV10, 1.94 (57%) in optB88-vdW and 1.76 (52%) in RPBE. Every one was too far uphill in every method, so the methods' spread doesn't show this error. VASP repeated three of them in all but RPBE, and was a further 0.05 to 0.36 eV uphill (2% to 13% of the error). In rev-vdW-DF2, 93 differences between them of over 0.3 eV (5.1 on average) were 15% off, and 95% had the right sign. So rev-vdW-DF2 missed our pass mark (0.5 eV and 15%). For 3 that burn two precursors' ligands, the mean absolute error was 5.53 eV (8.9% of the mean size) in rev-vdW-DF2, 4.46 (7.1%) in r²SCAN+rVV10, 5.67 (9.1%) in optB88-vdW and 4.88 (7.8%) in RPBE. So rev-vdW-DF2 missed our pass mark (the same).", "Against 15 barriers of small molecules on Ru, Rh, Ir and NiAl, derived from measurements (three are those of functionals that match molecular beams, one of them RPBE), the mean absolute error was 0.41 eV (46% of the mean size) in rev-vdW-DF2, 0.50 (55%) in r²SCAN+rVV10, 0.35 (39%) in optB88-vdW and 0.16 (18%) in RPBE. On average rev-vdW-DF2 put the 7 from the gas 0.56 eV (77%) too low, the 5 splittings on the surface 0.29 eV (31%) too low and the 3 recombinations 0.28 eV (22%) too high. In rev-vdW-DF2, 29 differences between them of over 0.2 eV (0.87 on average) were 58% off, and 86% had the right sign. So rev-vdW-DF2 missed our pass mark (0.2 eV and 25%, with differences under 50% off and 85% right in sign). RPBE met it. Trends between faces are barely tested. No measured case had a halogen, a precursor or a large ligand, or was on Mo or a silicide.", "Against 9 binding energies of H, O and small molecules on Ru, Rh and Ir, derived from measurements, the mean absolute error was 0.33 eV (29% of the mean size) in rev-vdW-DF2, 0.49 (43%) in r²SCAN+rVV10, 0.33 (29%) in optB88-vdW and 0.29 (25%) in RPBE. In rev-vdW-DF2, all of them were too strong. RPBE's error is mostly that of NH₃ and two alkanes, which it binds too weakly or not at all. In rev-vdW-DF2, 7 differences between them of over 0.2 eV (0.61 on average) were 25% off, and 100% had the right sign. So rev-vdW-DF2 missed our pass mark (0.2 eV and 25%, with differences under 50% off and 85% right in sign). Trends between faces are barely tested. No measured case had a halogen, a precursor or a large ligand, or was on Mo or a compound."], "this_network": {"fragments": 66, "steps": {"with a saddle": 122, "with an estimated top": 3, "dropped, since a fragment of theirs falls apart by itself": 1, "left out for want of a value": 1}, "layers": 12, "left_out": ["CH2* + O* → CH* + OH*"]}, "how_steps_are_given": "Each functional's list is the reaction energy and the barrier (electronic, in eV), and log10 of the rate constant per second at 200, 300 and 400 °C. All are for the bare face, and count from reactants that lie apart, so crowding changes them. A rate is the constant times each reactant's coverage, and a landing's is for one site at its dose's pressure. The bonds and the prefactor are rev-vdW-DF2's, and the prefactor goes with the electronic barrier at 300 °C. The lists of fastest steps rank only scissions, chosen transfers and desorption, and not additions or most other reverse steps, which may be faster.", "cycle": {"simulation": "rev-vdW-DF2's at 275 °C", "outcome": "self-limited growth", "its last cycle's balance for each Rh atom, to two figures, without traces but with side reactions, which an endless supply of gas can make huge": "Rh(C2H4)2(acac)(g) + 6.6e+06 O3(g) → Rh(s) + 0.88 C2H4(g) + 6.4 CO2(g) + 0.86 CO(g) + 3.8 H2(g) + 9.9e+06 O2(g) + 1.9 H2O(g)", "route": "One closed route along that cycle's net flows, for one unit of Rh. Others run beside it, so its net reaction needn't be the balance.", "net": {"reaction": "Rh(C2H4)2(acac)(g) + 18 O3(g) → Rh(s) + 9 CO2(g) + 11/2 H2(g) + 18 O2(g) + 2 H2O(g)", "electronic energy, and free energy at 200, 300 and 400 °C with each gas at 1 bar, in eV": {"rev-vdW-DF2": [-59.52, -70.24, -72.33, -74.39], "r²SCAN+rVV10": [-67.42, -78.14, -80.23, -82.29], "optB88-vdW": [-60.47, -71.19, -73.28, -75.34], "RPBE": [-62.24, -72.96, -75.04, -77.1]}, "agreement": "The functionals agree on the sign at 300 °C, where they differ by up to 7.90 eV, or 11% of its mean size.", "by_other_methods": {"about": "Enthalpy at 298 K, partly from measurement. The gases and the solid's free atoms are in each method, in Gaussians, with rev-vdW-DF2's vibrations. The atoms condense by their elements' measured enthalpies of sublimation (CRC Handbook, 2000), and a compound forms from its elements in rev-vdW-DF2. It has no spin–orbit coupling, whose lowering of a heavy atom would put deposition further downhill. No rate or simulation uses it. Against the tabulated enthalpies of 12 reductions of gaseous halides and oxides by H₂, the mean absolute error was 0.46 eV (20% of the mean size) in ωB97M-V, 0.55 (23%) in ωB97M(2) and 0.35 (15%) in CCSD(T). So ωB97M-V missed our pass mark (0.5 eV and 15%). On the 26 reactions by which the slabs' methods were checked, the mean absolute error was 0.72 eV (21% of the mean size) in ωB97M-V, 0.85 (25%) in ωB97M(2) and 0.32 (9.4%) in CCSD(T). On the 3 that burn ligands, the mean absolute error was 1.68 eV (2.7% of the mean size) in ωB97M-V, 1.68 (2.7%) in ωB97M(2) and 0.32 (2.1%) in CCSD(T) (on the 1 that gave a value). No scored case had Rh or Ir.", "enthalpy_at_25_°C_eV": {"CCSD(T)": -66.9, "ωB97M-V": -72.44, "ωB97M(2)": -71.58}}}, "doses": [{"dose": "Rh(C2H4)2(acac)", "sum": "Rh(C2H4)2(acac)(g) + 2 O* → Rh(s) + 2 CO2(g) + 11/2 H2(g) + 2 CHC* + 2 CH* + C*", "steps": [{"step": "Rh(C2H4)2(acac)(g) → Rh(C2H4)2(acac)*", "rev-vdW-DF2": [-2.46, 0.0, 3.7, 3.7, 3.6], "r²SCAN+rVV10": [-3.12, 0.0, 3.7, 3.7, 3.6], "optB88-vdW": [-2.48, 0.0, 3.7, 3.7, 3.6], "RPBE": [0.47, 0.47, -8.3, -7.4, -6.8]}, {"step": "Rh(C2H4)2(acac)* → Rh(CH3C(O)CHC(CH2)O)(C2H4)2* + H*", "rev-vdW-DF2": [-0.34, 0.45, 9.5, 10.1, 10.5], "r²SCAN+rVV10": [-0.42, 0.39, 10.1, 10.6, 10.9], "optB88-vdW": [-0.22, 0.54, 8.4, 9.2, 9.8], "RPBE": [-0.2, 0.55, 8.3, 9.1, 9.7], "bonds_at_the_saddle": "C–H 1.40 Å", "log10_prefactor": 14.0}, {"step": "Rh(CH3C(O)CHC(CH2)O)(C2H4)2* → Rh(C2H4)2* + CH3C(O)CHC(CH2)O*", "rev-vdW-DF2": [0.05, 0.43, 9.0, 9.8, 10.4], "r²SCAN+rVV10": [0.03, 0.37, 9.6, 10.3, 10.8], "optB88-vdW": [0.04, 0.36, 9.7, 10.4, 10.9], "RPBE": [-0.23, 0.31, 10.2, 10.8, 11.2], "bonds_at_the_saddle": "Rh–O 2.47 Å", "log10_prefactor": 13.6}, {"step": "CH3C(O)CHC(CH2)O* → CH2C(O)CHC(CH2)O* + H*", "rev-vdW-DF2": [-0.4, 0.26, 10.7, 10.9, 11.1], "r²SCAN+rVV10": [-0.52, 0.2, 11.3, 11.4, 11.6], "optB88-vdW": [-0.29, 0.39, 9.3, 9.8, 10.2], "RPBE": [-0.12, 0.52, 7.9, 8.7, 9.2], "bonds_at_the_saddle": "C–H 1.44 Å", "log10_prefactor": 13.2}, {"step": "CH2C(O)CHC(CH2)O* → CH2C(O)CHC(CH)O* + H*", "rev-vdW-DF2": [0.54, 1.13, 3.2, 5.1, 6.4], "r²SCAN+rVV10": [0.63, 1.24, 2.0, 4.1, 5.5], "optB88-vdW": [0.62, 1.2, 2.4, 4.4, 5.8], "RPBE": [0.38, 0.99, 4.7, 6.3, 7.4], "bonds_at_the_saddle": "C–H 1.58 Å", "log10_prefactor": 15.0}, {"step": "CH2C(O)CHC(CH)O* → CH2C(O)CHCO* + CH*", "rev-vdW-DF2": [-0.68, 0.52, 7.8, 8.7, 9.4], "r²SCAN+rVV10": [-0.86, 0.52, 7.8, 8.7, 9.4], "optB88-vdW": [-0.59, 0.6, 7.0, 8.1, 8.8], "RPBE": [-0.45, 0.65, 6.4, 7.6, 8.4], "bonds_at_the_saddle": "C–C 1.82 Å", "log10_prefactor": 13.3}, {"step": "Rh(C2H4)2* → Rh(C2H4)* + C2H4*", "rev-vdW-DF2": [-0.11, 0.09, 11.3, 11.4, 11.5], "r²SCAN+rVV10": [-0.08, 0.11, 11.2, 11.4, 11.5], "optB88-vdW": [-0.11, 0.11, 11.2, 11.3, 11.4], "RPBE": [-0.23, 0.16, 10.7, 10.9, 11.1], "bonds_at_the_saddle": "Rh–C 2.60 Å", "log10_prefactor": 12.3}, {"step": "CH2C(O)CHCO* → CH2C(CH)O* + CO*", "rev-vdW-DF2": [-0.26, 0.82, 5.4, 6.9, 7.9], "r²SCAN+rVV10": [-0.28, 0.91, 4.4, 6.1, 7.3], "optB88-vdW": [-0.23, 0.81, 5.5, 7.0, 8.0], "RPBE": [-0.44, 0.6, 7.7, 8.8, 9.6], "bonds_at_the_saddle": "C–C 1.83 Å", "log10_prefactor": 14.1}, {"step": "CH2C(CH)O* → CH2C(C)O* + H*", "rev-vdW-DF2": [-0.1, 0.45, 10.3, 10.9, 11.4], "r²SCAN+rVV10": [-0.17, 0.56, 9.1, 10.0, 10.6], "optB88-vdW": [-0.02, 0.47, 10.1, 10.8, 11.3], "RPBE": [-0.04, 0.23, 12.6, 12.9, 13.1], "bonds_at_the_saddle": "C–H 1.55 Å", "log10_prefactor": 14.9}, {"step": "CH2C(C)O* → CH2CO* + C*", "rev-vdW-DF2": [-0.29, 0.55, 8.4, 9.3, 10.0], "r²SCAN+rVV10": [-0.39, 0.65, 7.3, 8.5, 9.3], "optB88-vdW": [-0.27, 0.54, 8.5, 9.4, 10.1], "RPBE": [-0.27, 0.39, 10.1, 10.8, 11.2], "bonds_at_the_saddle": "C–C 1.99 Å", "log10_prefactor": 14.2}, {"step": "Rh(C2H4)* → Rh* + C2H4*", "rev-vdW-DF2": [0.35, 0.52, 6.8, 7.7, 8.4], "r²SCAN+rVV10": [0.32, 0.46, 7.4, 8.2, 8.8], "optB88-vdW": [0.35, 0.52, 6.7, 7.7, 8.3], "RPBE": [0.61, 0.83, 3.4, 4.9, 6.0], "bonds_at_the_saddle": "Rh–C 2.78 Å", "log10_prefactor": 12.3}, {"step": "CH2CO* → CHCO* + H*", "rev-vdW-DF2": [-0.17, 0.5, 9.6, 10.3, 10.8], "r²SCAN+rVV10": [-0.14, 0.56, 8.9, 9.7, 10.3], "optB88-vdW": [-0.12, 0.55, 9.0, 9.8, 10.4], "RPBE": [-0.26, 0.4, 10.6, 11.2, 11.6], "bonds_at_the_saddle": "C–H 1.54 Å", "log10_prefactor": 14.7}, {"step": "C2H4* → CH2CH* + H*", "times": "2", "rev-vdW-DF2": [-0.07, 0.45, 9.0, 9.5, 9.9], "r²SCAN+rVV10": [-0.17, 0.44, 9.0, 9.6, 10.0], "optB88-vdW": [0.08, 0.56, 7.8, 8.6, 9.1], "RPBE": [0.13, 0.62, 7.2, 8.1, 8.7], "bonds_at_the_saddle": "C–H 1.61 Å", "log10_prefactor": 13.5}, {"step": "CHCO* → CO* + CH*", "rev-vdW-DF2": [-1.19, 0.24, 11.0, 11.4, 11.7], "r²SCAN+rVV10": [-1.33, 0.2, 11.4, 11.8, 12.0], "optB88-vdW": [-1.13, 0.32, 10.1, 10.7, 11.0], "RPBE": [-1.11, 0.31, 10.2, 10.8, 11.1], "bonds_at_the_saddle": "C–C 1.59 Å", "log10_prefactor": 13.5}, {"step": "CH2CH* → C2H2* + H*", "times": "2", "rev-vdW-DF2": [-0.42, 0.22, 11.4, 11.7, 11.9], "r²SCAN+rVV10": [-0.46, 0.21, 11.4, 11.7, 11.9], "optB88-vdW": [-0.37, 0.27, 10.8, 11.2, 11.5], "RPBE": [-0.35, 0.28, 10.8, 11.1, 11.4], "bonds_at_the_saddle": "C–H 1.50 Å", "log10_prefactor": 13.6}, {"step": "C2H2* → CHC* + H*", "times": "2", "rev-vdW-DF2": [0.27, 0.97, 4.6, 6.2, 7.3], "r²SCAN+rVV10": [0.17, 0.93, 5.1, 6.6, 7.7], "optB88-vdW": [0.4, 1.09, 3.3, 5.1, 6.4], "RPBE": [0.39, 1.09, 3.3, 5.1, 6.4], "bonds_at_the_saddle": "C–H 1.61 Å", "log10_prefactor": 14.7}, {"step": "CO* + O* → CO2*", "times": "2", "rev-vdW-DF2": [0.95, 1.43, -2.1, 0.6, 2.5], "r²SCAN+rVV10": [1.12, 1.54, -3.2, -0.3, 1.7], "optB88-vdW": [0.86, 1.39, -1.6, 1.0, 2.9], "RPBE": [0.38, 1.36, -1.2, 1.3, 3.1], "bonds_at_the_saddle": "O–C 1.78 Å", "log10_prefactor": 13.2}, {"step": "CO2* → CO2(g)", "times": "2", "rev-vdW-DF2": [0.17, 0.17, 12.3, 12.4, 12.5], "r²SCAN+rVV10": [0.27, 0.27, 11.3, 11.6, 11.8], "optB88-vdW": [0.23, 0.23, 11.7, 11.9, 12.1], "RPBE": [-0.11, 0.0, 13.0, 13.1, 13.1], "log10_prefactor": 14.0}, {"step": "2 H* → H2*, with no saddle by assumption", "times": "11/2", "note": "Many starts of H2* fell apart as they relaxed on the learned potential PET-MAD, so the simulation lets it split and rejoin with no saddle, beside any path that has one. DFT didn't test that.", "reaction_energy_eV": {"rev-vdW-DF2": 0.57, "r²SCAN+rVV10": 0.62, "optB88-vdW": 0.53, "RPBE": 0.53}}, {"step": "H2* → H2(g)", "times": "11/2", "rev-vdW-DF2": [0.47, 0.47, 9.4, 10.2, 10.7], "r²SCAN+rVV10": [0.65, 0.65, 7.4, 8.6, 9.3], "optB88-vdW": [0.39, 0.39, 10.3, 10.9, 11.3], "RPBE": [0.22, 0.22, 12.0, 12.3, 12.6], "log10_prefactor": 14.3}, {"step": "Rh* → Rh(s)", "reaction_energy_eV": {"rev-vdW-DF2": -1.55, "r²SCAN+rVV10": -1.62, "optB88-vdW": -1.47, "RPBE": -1.36}}]}, {"dose": "O3", "sum": "18 O3(g) + 2 CHC* + 2 CH* + C* → 7 CO2(g) + 18 O2(g) + 2 H2O(g) + 2 O*", "steps": [{"step": "O3(g) → O2* + O*", "times": "18", "note": "No minimum was found for O3*, whose pieces stand for it.", "rev-vdW-DF2": [-5.22, 0.0, 5.1, 5.0, 5.0], "r²SCAN+rVV10": [-5.83, 0.0, 5.1, 5.0, 5.0], "optB88-vdW": [-5.32, 0.0, 5.1, 5.0, 5.0], "RPBE": [-4.15, 0.0, 5.1, 5.0, 5.0]}, {"step": "CHC* + O* → CHCO*", "times": "2", "rev-vdW-DF2": [-0.22, 1.61, -4.2, -1.2, 0.9], "r²SCAN+rVV10": [-0.03, 1.78, -6.0, -2.7, -0.3], "optB88-vdW": [-0.32, 1.57, -3.7, -0.8, 1.3], "RPBE": [-0.56, 1.57, -3.8, -0.9, 1.2], "bonds_at_the_saddle": "C–O 1.90 Å", "log10_prefactor": 13.0}, {"step": "CHCO* → CO* + CH*", "times": "2", "values": "as above"}, {"step": "O2* → O2(g)", "times": "18", "rev-vdW-DF2": [1.7, 1.7, -1.0, 2.1, 4.2], "r²SCAN+rVV10": [1.71, 1.71, -1.1, 2.0, 4.1], "optB88-vdW": [1.73, 1.73, -1.3, 1.8, 3.9], "RPBE": [0.92, 0.92, 7.3, 8.9, 10.0], "log10_prefactor": 17.0}, {"step": "CO* + O* → CO2*", "times": "7", "values": "as above"}, {"step": "CO2* → CO2(g)", "times": "7", "values": "as above"}, {"step": "CH* + O* → HCO*", "times": "5", "rev-vdW-DF2": [0.4, 1.68, -4.6, -1.5, 0.7], "r²SCAN+rVV10": [0.52, 1.84, -6.3, -2.9, -0.4], "optB88-vdW": [0.36, 1.69, -4.6, -1.5, 0.7], "RPBE": [0.28, 1.66, -4.4, -1.3, 0.9], "bonds_at_the_saddle": "C–O 1.81 Å", "log10_prefactor": 13.3}, {"step": "HCO* → CO* + H*", "times": "5", "rev-vdW-DF2": [-1.08, 0.34, 10.3, 10.8, 11.2], "r²SCAN+rVV10": [-1.15, 0.31, 10.7, 11.2, 11.5], "optB88-vdW": [-1.01, 0.39, 9.8, 10.4, 10.9], "RPBE": [-1.15, 0.35, 10.2, 10.8, 11.2], "bonds_at_the_saddle": "C–H 1.19 Å", "log10_prefactor": 13.9}, {"step": "C* + H* → CH*", "rev-vdW-DF2": [-0.28, 0.74, 5.5, 6.9, 7.8], "r²SCAN+rVV10": [-0.17, 0.82, 4.7, 6.2, 7.3], "optB88-vdW": [-0.35, 0.74, 5.5, 6.9, 7.9], "RPBE": [-0.37, 0.73, 5.6, 7.0, 8.0], "bonds_at_the_saddle": "C–H 1.61 Å", "log10_prefactor": 13.4}, {"step": "H* + O* → OH*", "times": "2", "rev-vdW-DF2": [0.29, 1.29, 0.6, 2.9, 4.5], "r²SCAN+rVV10": [0.29, 1.4, -0.6, 1.9, 3.7], "optB88-vdW": [0.25, 1.3, 0.4, 2.8, 4.4], "RPBE": [0.3, 1.27, 0.8, 3.1, 4.7], "bonds_at_the_saddle": "O–H 1.36 Å", "log10_prefactor": 14.2}, {"step": "OH* + H* → H2O*", "times": "2", "rev-vdW-DF2": [0.03, 0.95, 4.0, 5.8, 7.0], "r²SCAN+rVV10": [0.17, 1.14, 2.0, 4.1, 5.5], "optB88-vdW": [-0.01, 0.94, 4.1, 5.8, 7.0], "RPBE": [-0.24, 0.77, 5.9, 7.3, 8.3], "bonds_at_the_saddle": "O–H 1.53 Å", "log10_prefactor": 14.1}, {"step": "H2O* → H2O(g)", "times": "2", "rev-vdW-DF2": [0.5, 0.5, 10.1, 10.8, 11.3], "r²SCAN+rVV10": [0.64, 0.64, 8.6, 9.6, 10.2], "optB88-vdW": [0.51, 0.51, 10.0, 10.7, 11.2], "RPBE": [0.08, 0.08, 13.0, 13.1, 13.1], "log10_prefactor": 15.2}]}]}, "competing_reactions": {"fastest_steps_of_each_reactant_and_ligand": {"Rh(C2H4)2(acac)*": [{"step": "Rh(C2H4)2(acac)* → Rh(CH3C(O)CHC(CH2)O)(C2H4)2* + H*", "values": "as above"}, {"step": "Rh(C2H4)2(acac)* → Rh(C2H4)(acac)* + C2H4*", "note": "Its top is the highest of several saddles.", "rev-vdW-DF2": [-0.13, 0.38, 9.3, 10.0, 10.4], "r²SCAN+rVV10": [-0.14, 0.44, 8.7, 9.4, 10.0], "optB88-vdW": [-0.09, 0.43, 8.8, 9.6, 10.1], "RPBE": [-0.2, 0.51, 8.0, 8.9, 9.5], "bonds_at_the_saddle": "Rh–C 2.12 Å", "log10_prefactor": 13.3}, {"step": "Rh(C2H4)2(acac)* → Rh(C2H4)2* + acac*", "rev-vdW-DF2": [0.0, 0.45, 9.1, 9.9, 10.5], "r²SCAN+rVV10": [0.02, 0.56, 7.9, 8.9, 9.7], "optB88-vdW": [0.07, 0.45, 9.0, 9.9, 10.5], "RPBE": [-0.17, 0.38, 9.8, 10.5, 11.0], "bonds_at_the_saddle": "Rh–O 2.90 Å", "log10_prefactor": 13.9}, {"step": "Rh(C2H4)2(acac)* → Rh(C2H4)2(acac)(g)", "rev-vdW-DF2": [2.46, 2.46, -6.2, -1.6, 1.6], "r²SCAN+rVV10": [3.12, 3.12, -13.2, -7.4, -3.3], "optB88-vdW": [2.48, 2.48, -6.4, -1.8, 1.4], "RPBE": [-0.47, 0.0, 13.0, 13.1, 13.1], "log10_prefactor": 20.0}], "C2H4*": [{"step": "C2H4* → CH2CH* + H*", "values": "as above"}, {"step": "C2H4* → C2H4(g)", "rev-vdW-DF2": [1.26, 1.26, 3.3, 5.4, 6.9], "r²SCAN+rVV10": [1.49, 1.49, 0.7, 3.3, 5.1], "optB88-vdW": [1.23, 1.23, 3.6, 5.7, 7.2], "RPBE": [0.51, 0.51, 11.2, 12.0, 12.5], "log10_prefactor": 16.5}, {"step": "C2H4* → 2 CH2*", "rev-vdW-DF2": [0.23, 1.23, 0.4, 2.6, 4.1], "r²SCAN+rVV10": [0.11, 1.25, 0.2, 2.4, 3.9], "optB88-vdW": [0.42, 1.32, -0.6, 1.7, 3.4], "RPBE": [0.47, 1.39, -1.3, 1.1, 2.8], "bonds_at_the_saddle": "C–C 1.97 Å", "log10_prefactor": 13.4}], "acac*": [{"step": "acac* → CH3C(O)CHC(CH2)O* + H*", "rev-vdW-DF2": [-0.29, 0.39, 10.5, 11.1, 11.4], "r²SCAN+rVV10": [-0.41, 0.32, 11.2, 11.6, 11.9], "optB88-vdW": [-0.25, 0.46, 9.8, 10.4, 10.9], "RPBE": [-0.26, 0.43, 10.1, 10.7, 11.2], "bonds_at_the_saddle": "C–H 1.42 Å", "log10_prefactor": 14.5}, {"step": "acac* + O* → CH3C(O)CHC(CH2)O* + OH*", "rev-vdW-DF2": [0.0, 1.11, 3.2, 5.0, 6.3], "r²SCAN+rVV10": [-0.12, 1.1, 3.3, 5.1, 6.4], "optB88-vdW": [0.01, 1.17, 2.5, 4.4, 5.8], "RPBE": [0.04, 1.17, 2.6, 4.5, 5.9], "bonds_at_the_saddle": "C–H 1.43 Å, H–O 1.35 Å", "log10_prefactor": 14.8}]}, "the_precursor_alone": {"about": "One dose and purge of the precursor on the clean face at 400 °C, in rev-vdW-DF2's simulation.", "gases_given_off_less_taken_up_per_nm2": {"H2(g)": 11, "CO(g)": 4.7, "C2H4(g)": 3.1, "Rh(C2H4)2(acac)(g)": -2.4, "C2H2(g)": 0.052, "CH2CO(g)": 0.022}, "left_on_each_nm2": {"C2*": 4.1, "C*": 1.8, "CHC*": 0.056}, "one_of_its_routes": "Rh(C2H4)2(acac)(g) → Rh(s) + 2 C2H4(g) + 2 CO(g) + 7/2 H2(g) + 3/2 C2*", "steps": [{"step": "Rh(C2H4)2(acac)(g) → Rh(C2H4)2(acac)*", "values": "as above"}, {"step": "Rh(C2H4)2(acac)* → Rh(C2H4)2* + acac*", "values": "as above"}, {"step": "acac* → CH3C(O)CHC(CH2)O* + H*", "values": "as above"}, {"step": "CH3C(O)CHC(CH2)O* → CH2C(O)CHC(CH2)O* + H*", "values": "as above"}, {"step": "CH2C(O)CHC(CH2)O* → CH2C(O)CHC(CH)O* + H*", "values": "as above"}, {"step": "CH2C(O)CHC(CH)O* → CH2C(O)CHCO* + CH*", "values": "as above"}, {"step": "Rh(C2H4)2* → Rh(C2H4)* + C2H4*", "values": "as above"}, {"step": "CH2C(O)CHCO* → CH2C(CH)O* + CO*", "values": "as above"}, {"step": "CH2C(CH)O* → CH2C(C)O* + H*", "values": "as above"}, {"step": "CH2C(C)O* → CH2CO* + C*", "values": "as above"}, {"step": "Rh(C2H4)* → Rh* + C2H4*", "values": "as above"}, {"step": "CH2CO* → CHCO* + H*", "values": "as above"}, {"step": "CHCO* → CO* + CH*", "values": "as above"}, {"step": "C2H4* → C2H4(g)", "times": "2", "values": "as above"}, {"step": "CO* → CO(g)", "times": "2", "rev-vdW-DF2": [2.1, 2.1, -5.7, -1.9, 0.7], "r²SCAN+rVV10": [2.3, 2.3, -7.8, -3.7, -0.8], "optB88-vdW": [2.0, 2.0, -4.6, -1.0, 1.5], "RPBE": [1.58, 1.58, -0.2, 2.7, 4.6], "log10_prefactor": 16.6}, {"step": "CH* → C* + H*", "times": "1/2", "rev-vdW-DF2": [0.28, 1.03, 3.5, 5.2, 6.4], "r²SCAN+rVV10": [0.17, 0.98, 3.9, 5.6, 6.8], "optB88-vdW": [0.35, 1.09, 2.8, 4.6, 5.9], "RPBE": [0.37, 1.1, 2.7, 4.5, 5.9], "bonds_at_the_saddle": "C–H 1.61 Å", "log10_prefactor": 14.2}, {"step": "CH* + C* → CHC*", "times": "3/2", "rev-vdW-DF2": [0.45, 1.33, -1.1, 1.3, 3.1], "r²SCAN+rVV10": [0.57, 1.42, -2.1, 0.5, 2.4], "optB88-vdW": [0.45, 1.31, -1.0, 1.5, 3.2], "RPBE": [0.42, 1.3, -0.8, 1.6, 3.3], "bonds_at_the_saddle": "C–C 2.29 Å", "log10_prefactor": 13.0}, {"step": "CHC* → C2* + H*", "times": "3/2", "rev-vdW-DF2": [0.56, 1.32, 0.6, 2.9, 4.5], "r²SCAN+rVV10": [0.49, 1.31, 0.7, 2.9, 4.5], "optB88-vdW": [0.6, 1.36, 0.2, 2.6, 4.2], "RPBE": [0.59, 1.35, 0.3, 2.6, 4.2], "bonds_at_the_saddle": "C–H 1.63 Å", "log10_prefactor": 14.5}, {"step": "2 H* → H2*, with no saddle by assumption", "times": "7/2", "values": "as above"}, {"step": "H2* → H2(g)", "times": "7/2", "values": "as above"}, {"step": "Rh* → Rh(s)", "values": "as above"}]}, "by_thermodynamics": {"about": "Each reactant's most favourable overall reaction by itself or with the film, whatever its rate, among the calculated solids and this network's gases, by rev-vdW-DF2's free energy at 300 °C.", "Rh(C2H4)2(acac)": {"reaction": "Rh(C2H4)2(acac)(g) → Rh(s) + 17/4 C(s) + CO2(g) + 15/4 CH4(g)", "electronic energy, and free energy at 200, 300 and 400 °C with each gas at 1 bar, in eV": {"rev-vdW-DF2": [-3.92, -6.36, -6.82, -7.26], "r²SCAN+rVV10": [-3.89, -6.33, -6.79, -7.23], "optB88-vdW": [-3.87, -6.32, -6.78, -7.22], "RPBE": [-3.81, -6.25, -6.71, -7.15]}, "agreement": "The functionals agree on the sign at 300 °C, where they differ by up to 0.11 eV, or 2% of its mean size."}, "O3": {"reaction": "3/2 Rh(s) + O3(g) → 3/2 RhO2(s)", "electronic energy, and free energy at 200, 300 and 400 °C with each gas at 1 bar, in eV": {"rev-vdW-DF2": [-5.55, -4.43, -4.21, -3.99], "r²SCAN+rVV10": [-6.35, -5.22, -5.01, -4.79], "optB88-vdW": [-5.94, -4.82, -4.6, -4.38], "RPBE": [-4.22, -3.1, -2.88, -2.67]}, "agreement": "The functionals agree on the sign at 300 °C, where they differ by up to 2.13 eV, or 51% of its mean size."}}, "decomposition_in_the_gas": {"method": "Single points in Gaussian bases in our DFT code, on PBE0-D3(BJ) structures, for the single steps that a search with the learned potential OrbMol-v2 found likeliest. Saddles have transition-state theory's rates, and bonds that break without one a ceiling, from rejoining at every collision. The rates are for 10 Pa of the vapour in 100 Pa of N2, and are forward ones alone, so less is lost where the products rejoin. Surfaces, chains and routes of several steps aren't counted, and can be far faster. Against 5 measured rates of silanes' and aluminium alkyls' eliminations at high pressure, the rates were off by a mean factor of 18.1 in ωB97M-V, 19.8 in PBE0-D3(BJ) and 86.0 in r²SCAN-D4. As free-energy barriers, in ωB97M-V, 8 differences between them of over 0.2 eV (0.68 on average) were 29% off, and 100% had the right sign. So ωB97M-V missed our pass mark (tenfold, with differences under 50% off and 85% right in sign). No transition metal's rate was checked, nor the slowing at low pressure. These rates aren't in the simulation.", "Rh(C2H4)2(acac)": {"fastest_at_400_°C": "Rh(C2H4)2(acac) → Rh(C2H4)(acac) + C2H4", "log10 of a ceiling on the calculated channels' forward rate per second at 200, 300 and 400 °C": {"ωB97M-V": [1.4, 4.4, 6.1], "PBE0-D3(BJ)": [0.0, 3.3, 5.5], "r²SCAN-D4": [-1.6, 2.0, 4.5], "ωB97M(2)": [-1.4, 2.2, 4.6], "CCSD(T)": [-1.0, 2.5, 4.9]}}, "O3": {"fastest_at_400_°C": "O3 → O2 + O", "log10 of a ceiling on the calculated channels' forward rate per second at 200, 300 and 400 °C": {"ωB97M-V": [0.5, 1.8, 2.7], "PBE0-D3(BJ)": [0.5, 1.8, 2.7], "r²SCAN-D4": [-1.4, 0.2, 1.4], "ωB97M(2)": [0.3, 1.6, 2.5], "CCSD(T)": [-1.6, 0.1, 1.3]}}}}, "simulated_growth": {"about": "Simulated every 25 °C. Growth is the metal's atoms a nm² in the last cycle, and counts from 0.15. It's unlimited, as in chemical vapour deposition, if it's over 30 or if a dose of the precursor by itself still deposits over a quarter as much after 200 to 1,900 s of it, on the shared steps, which lack any traps or routes that this cycle's add. That deposit may then still be changing, by tenfold or more. What one reactant deposits otherwise is named at about that share, and etching is a net loss of the metal. Such rates assume an endless supply of gas. Self-limited growth needn't be saturated, since the cycle may clear the residues that stop a reactant by itself. A window is where growth is self-limited, the metal's share of the deposit is within 9 at.% of the film's, the precursor doesn't go on depositing with its residues, and no foreign solid is named. One is named only if it's favoured at the end of every dose (in unlimited growth, of the precursor's), among the elements and the incomplete set of compounds, nearly all binary, that were calculated. The face also has to hold over one atom a nm² of each of its foreign elements, even if only in whole ligands, so a solid may be favoured within a window too. Of several, the one that gains most for each of its atoms is named, though another may be more stable. All four functionals put every checked deposition from a halide, a carbonyl or RuO4 too far uphill, by about half of its enthalpy's mean size, so a lack of growth, or etching, may be false even where they agree.", "doubt": "Its outcome depends on steps whose tops weren't found. The precursor's carbon has no sink in the model's main runs, so any that stays shuts the face, and limits the growth by assumption. A lack of deposition by the precursor alone, or a window's upper end, is therefore no sign that it's stable. In the other limit, if its carbon can also become graphite with no barrier, which may be too easy, the precursor alone first goes on depositing at 150 °C in rev-vdW-DF2. Only bare C atoms and chains become graphite, so any other fragments can jam the face, and delay that by over 100 K. RhO2 leaves as fast as its vapour pressure in the model allows at 350 °C in RPBE. That rate is an upper bound, and the pressure can be several powers of ten off, so any etching, onset or end of growth there is unsure. ", "rev-vdW-DF2": {"outcomes": {"50 °C": "self-limited growth, with solid RhO2 favoured", "75 to 100 °C": "no growth of Rh, with solid RhO2 favoured", "125 to 650 °C": "self-limited growth"}, "°C": [100, 150, 200, 250, 300, 350, 400], "Rh in a cycle": [0.11, 2.7, 2.2, 2.3, 2.7, 3.3, 3.5], "Rh from the precursor alone, with no sink for its carbon": [0, 0, 0, 0, 0, 0, 0], "Rh from the precursor alone, if its residues can form solids, and its carbon graphite, with no barrier": [0.028, 0.38, 3.2, 44, 410, 2700, 13000], "still_changing_in_the_last_cycle": "75 °C", "earlier_cycles_that_did_grow_where_the_last_doesn't,_if_ten_or_more": {"75 °C": 34, "100 °C": 57}, "C left in broken ligands by its first dose": [14, 13, 10, 9.7, 10, 10, 10]}, "r²SCAN+rVV10": {"outcomes": {"50 to 75 °C": "no growth of Rh, with solid RhO2 favoured", "100 to 125 °C": "self-limited growth, with solid RhO2 favoured", "150 to 650 °C": "self-limited growth"}, "°C": [100, 150, 200, 250, 300, 350, 400], "Rh in a cycle": [1.1, 2.3, 2.9, 2.5, 2.5, 3.1, 3.6], "Rh from the precursor alone, with no sink for its carbon": [0, 0, 0, 0, 0, 0.0064, 0.0066], "Rh from the precursor alone, if its residues can form solids, and its carbon graphite, with no barrier": [0.016, 0.027, 1.5, 25, 250, 1800, 8900], "still_changing_in_the_last_cycle": "125 °C", "C left in broken ligands by its first dose": [16, 15, 12, 12, 11, 11, 12], "at_75_°C_where_the_cycles_give_no_growth": {"left_on_each_nm2": {"O*": 16, "H*": 5.9, "CH2C(O)CHC(CH2)O*": 2.9, "CH3C(O)O*": 0.33}, "most_limiting_step": "H* + O* → OH*, in the dose and purge of O3. Its barrier on the bare face is 1.40 eV. Made ten times faster both ways, it raises the growth a few cycles later from 0.071 to 0.19, the most of 27 tried that pile up no residue. Over the last 20 of 200 more cycles the mean growth is 0.18 with that haste, and 0.071 without."}}, "optB88-vdW": {"outcomes": {"50 °C": "no growth of Rh, with solid RhO2 favoured", "75 °C": "self-limited growth, with solid RhO2 favoured", "100 to 125 °C": "no growth of Rh, with solid RhO2 favoured", "150 to 650 °C": "self-limited growth"}, "°C": [100, 150, 200, 250, 300, 350, 400], "Rh in a cycle": [0.042, 2.8, 3.2, 2.8, 3.4, 4.1, 4.4], "Rh from the precursor alone, with no sink for its carbon": [0, 0, 0, 0.0062, 0.011, 0.013, 0.017], "Rh from the precursor alone, if its residues can form solids, and its carbon graphite, with no barrier": [0.0087, 0.78, 13, 170, 1400, 8500, 39000], "still_changing_in_the_last_cycle": "100 °C", "earlier_cycles_that_did_grow_where_the_last_doesn't,_if_ten_or_more": {"100 °C": 21, "125 °C": 23}, "C left in broken ligands by its first dose": [15, 13, 12, 11, 11, 11, 11], "at_50_°C_where_the_cycles_give_no_growth": {"left_on_each_nm2": {"O*": 16, "CH3C(O)O*": 3.8, "CH2C(O)CHC(CH2)O*": 1.3}, "most_limiting_step": "None was found within a few cycles, but making Rh(C2H4)2(acac)* → Rh(CH3C(O)CHC(CH2)O)(C2H4)2* + H* ten times faster both ways helps later. Over the last 20 of 200 more cycles the mean growth is 0.023 with that haste, and 0.011 without. No other step was followed so long."}}, "RPBE": {"outcomes": {"50 to 350 °C": "no growth of Rh, with solid RhO2 favoured", "375 to 425 °C": "no growth of Rh", "450 to 650 °C": "etching"}, "°C": [100, 150, 200, 250, 300, 350, 400], "Rh in a cycle": [0, 0, 0, 0, 0, -0.068, -0.13], "Rh from the precursor alone, with no sink for its carbon": [0, 0, 0, 0, 0, 0, 0], "Rh from the precursor alone, if its residues can form solids, and its carbon graphite, with no barrier": [0, 0, 0, 0, 0, 0, 0], "C left in broken ligands by its first dose": [0, 0, 0, 0, 0, 0, 0], "at_400_°C_where_the_cycles_give_no_growth": {"left_on_each_nm2": {"O*": 7.9}}}, "rev-vdW-DF2, if every adsorbate crowds every other": {"50 to 275 °C": "no growth of Rh, with solid RhO2 favoured", "300 to 325 °C": "self-limited growth", "350 to 475 °C": "self-limited growth, with solid C favoured", "500 to 650 °C": "self-limited growth"}}, "one_simulated_cycle": {"about": "Cycle 3 of rev-vdW-DF2's simulation at 275 °C, on each nm². Only the largest amounts are given.", "doses": [{"dose": "Rh(C2H4)2(acac)", "gases_given_off_less_taken_up": {"H2(g)": 8.6, "CO2(g)": 6.7, "H2O(g)": 3.2, "Rh(C2H4)2(acac)(g)": -2.5, "C2H4(g)": 2.2, "CO(g)": 2.1}, "left_after_its_purge": {"CH*": 3.0, "CHC*": 1.5, "O*": 1.5, "C*": 1.3, "C2*": 0.76}}, {"dose": "O3", "gases_given_off_less_taken_up": {"O2(g)": 24000000, "O3(g)": -16000000, "CO2(g)": 8.9, "H2O(g)": 1.5, "H2(g)": 0.8}, "left_after_its_purge": {"O*": 15}}]}, "simulated_window_up_to_400_°C": {"rev-vdW-DF2": "125 to 400 °C", "r²SCAN+rVV10": "150 to 400 °C", "optB88-vdW": "150 to 400 °C", "RPBE": "none", "agreement": "The functionals disagree on whether there is one.", "rev-vdW-DF2, if every adsorbate crowds every other": "300 to 325 °C", "rev-vdW-DF2, if the steps whose tops weren't found have no barrier": "100 to 400 °C", "what the precursor's own deposition leaves of each window if its carbon can also become graphite with no barrier": {"rev-vdW-DF2": "125 to 150 °C", "r²SCAN+rVV10": "150 to 175 °C", "optB88-vdW": "none"}, "caveat": "Within rev-vdW-DF2's window, a long dose of the precursor by itself favours solid C. It might go on decomposing on that solid, which the model can't show, so a real window may end far lower.", "solids_within_a_cycle": "At 275 °C rev-vdW-DF2 favours solid C after Rh(C2H4)2(acac), by 1.02 eV an atom; and RhO2 after O3, by 1.21 eV an atom. The model keeps such atoms on top, for another dose to remove, so a real film may be less pure, or that solid.", "self-limited growth, without the window's other conditions": {"rev-vdW-DF2": "50 and 125 to 400 °C", "r²SCAN+rVV10": "100 to 400 °C", "optB88-vdW": "75 and 150 to 400 °C", "RPBE": "none"}}}